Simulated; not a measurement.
{"formula": "Na2S", "space_group": "Fm-3m", "property": "the cohesive energy, and the share of it that comes from correlation", "method": {"name": "AFQMC on cohesion, starting from the crystal as relaxed in r²SCAN", "program": "Our DFT code; VASP 6.6.1", "as_run": ["Our DFT code calculated the energy by auxiliary-field quantum Monte Carlo (AFQMC) for the structure that r²SCAN relaxed, in a supercell of 12 atoms at one k-point, with a basis made from PBEsol's orbitals. VASP carried it to the infinite crystal by the random-phase approximation (RPA) on Hartree–Fock orbitals."], "by_quantity": ["cohesive energy: AFQMC"], "in_general": "Auxiliary-field quantum Monte Carlo (AFQMC), without a constraint, in a supercell of up to 168 electrons, carried to the infinite crystal by Hartree–Fock and the random-phase approximation (RPA). It leaves out vibrations and spin–orbit coupling. Our DFT code does the random walk, with harder atomic datasets than a ground state's, at their own cutoff. VASP gives Hartree–Fock and the RPA. Our own scripts choose the supercells, extrapolate in the basis and the k-mesh, and add the parts.", "caveats": ["The error is judged from tests against measurements, the walk's noise and the supercell's shape."]}, "notes": ["Our DFT code calculated the energy by auxiliary-field quantum Monte Carlo (AFQMC) for the structure that r²SCAN relaxed, in a supercell of 12 atoms at one k-point, with a basis made from PBEsol's orbitals. VASP carried it to the infinite crystal by the random-phase approximation (RPA) on Hartree–Fock orbitals.", "The error is judged from tests against measurements, the walk's noise and the supercell's shape. Much of it cancels between two forms of one formula, whose corrections have differed by about 0.02 eV per atom in our runs. The walk had 260 orbitals, and was carried to a complete basis by walking with more for each electron in a cell of 3 atoms."], "caution": "Some of these results are doubtful; see the notes after them.", "values": {"cohesive_energy_by_AFQMC_in_eV_per_atom": 3.05, "correction_by_AFQMC_to_the_cohesive_energy_in_eV_per_atom": 0.07, "share_of_the_cohesive_energy_that_comes_from_correlation_in_%": 32}, "structure": {"cell": {"a": 6.511}, "sites": [["Na", "8c", 0.25, 0.25, 0.25], ["S", "4a", 0, 0, 0]], "relaxed_in": "r²SCAN", "starting_structure": "a measured one from the Crystallography Open Database"}, "notes_on_the_results": {"notes": ["Cohesive energy by AFQMC: 3.05 ± 0.06 eV per atom, from free atoms that are calculated in the same way, without zero-point motion.", "r²SCAN itself gives 2.98 eV per atom, so the correction by AFQMC is 0.07 ± 0.06.", "That correction is under twice its error, so it doesn't quite settle whether the two methods disagree.", "On the same structure, Hartree–Fock gives 2.06 eV per atom, and with the RPA's correlation on its orbitals it gives 2.82. The walk adds 0.23 to that, since the RPA overstates the free atoms' correlation more than the crystal's. So correlation gives 32 ± 1% of the cohesive energy."], "on_the_method": {"uncertainty_of_the_calculation": {"cohesive energy": "0.06 eV per atom"}}}, "run_times": {"this_calculation": ["Our DFT code, PBEsol ground state (3 atoms, 4×4×4 k-mesh): 1 s on 4 vCPUs (Intel Xeon).", "Our DFT code, free-projection AFQMC energy with its PBEsol orbitals (12 atoms, 1 k-point, 80 correlated electrons, 260 orbitals, statistical error of 0.6 meV per atom): 22 min on 32 vCPUs (Intel Xeon).", "Our DFT code, free-projection AFQMC energy with its PBEsol orbitals, 3 runs (3 atoms, 1 k-point, 20 correlated electrons): from 24 s (65 orbitals, statistical error of 1.1 meV per atom) to 5.0 min (230 orbitals, statistical error of 1.4 meV per atom) on 16 vCPUs, summing to 7.0 min."]}}